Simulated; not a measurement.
{"formula": "RbLiBr2", "space_group": "Cmcm", "property": "Seebeck coefficient against doping and temperature", "of": {"carriers": "holes"}, "method": {"name": "Boltzmann equation at a constant relaxation time, on r²SCAN's bands with spin–orbit coupling and without rVV10", "program": "The DFT code and BoltzTraP2 26.3.1", "known_error": "In our only tests with gaps over 1 eV in r²SCAN, on three oxides and TiCoSb, whose gaps reach 2.2 eV, it fell short of all 14 measured coefficients, typically by a third."}, "notes": ["BoltzTraP2 interpolated the bands from 384 k-points that symmetry leaves distinct, and misses further points near the edges by about 1 meV.", "Each mass is that of one parabolic band with as many holes and the same conductivity or Seebeck coefficient.", "While one sign of carrier conducts, the coefficient depends on how the relaxation time changes with energy, and not on its length. The second set of values has scattering in proportion to the density of states, which in doped crystals missed measurements by more, nearly always falling short, and sometimes had the wrong sign.", "The highest power factor is sought among the dopings of 10¹⁷ to 10²¹ per cm³ that give the coefficient the carriers' own sign, and leave the Fermi level within 0.5 eV of the gap.", "Doping only moves the Fermi level in the static crystal's bands, which is crude at 10²¹ per cm³. Phonon drag and polarons are left out, and whether the crystal can be so doped or so heated isn't calculated.", "The remaining notes are on the crystal's structure and ground state.", "The gap of a halide in r²SCAN+rVV10 is typically 25 to 35% too narrow, by our tests."], "caution": "Some of these results are doubtful; see the notes after them.", "structure": {"cell": {"a": 4.334, "b": 15.041, "c": 7.524}, "sites": [["Rb", "4c", 0, 0.3733, 0.25], ["Li", "4c", 0, 0.1083, 0.25], ["Br", "4a", 0, 0, 0], ["Br", "4c", 0, 0.6962, 0.25]], "relaxed_in": "r²SCAN+rVV10", "starting_structure": "a measured one from the Crystallography Open Database"}, "values": {"net_doping_per_cm3": [1e+18, 1e+19, 1e+20, 1e+21], "seebeck_coefficient_microvolt_per_K": {"300 K": [669, 471, 278, 100], "600 K": [737, 539, 341, 143], "900 K": [770, 572, 373, 175]}, "seebeck_coefficient_with_scattering_by_density_of_states_microvolt_per_K": {"300 K": [588, 392, 212, 99], "600 K": [701, 503, 308, 123], "900 K": [739, 541, 343, 145]}, "seebeck_coefficient_by_axis_microvolt_per_K": {"a": {"300 K": [610, 412, 221, 68], "600 K": [786, 588, 396, 259], "900 K": [887, 689, 493, 308]}, "b": {"300 K": [562, 364, 169, 34], "600 K": [716, 519, 329, 219], "900 K": [837, 639, 445, 276]}, "c": {"300 K": [674, 476, 283, 102], "600 K": [736, 537, 339, 139], "900 K": [763, 565, 366, 165]}}, "conductivity_over_relaxation_time_1e18_per_ohm_m_s": {"300 K": [0.018, 0.18, 1.8, 16], "600 K": [0.015, 0.15, 1.5, 14], "900 K": [0.012, 0.12, 1.2, 11]}, "conductivity_over_relaxation_time_by_axis_1e18_per_ohm_m_s": {"a": {"300 K": [0.0021, 0.02, 0.18, 0.96], "600 K": [0.0015, 0.015, 0.14, 1.4], "900 K": [0.0018, 0.018, 0.18, 1.9]}, "b": {"300 K": [0.0013, 0.013, 0.1, 0.27], "600 K": [0.00058, 0.0057, 0.054, 0.4], "900 K": [0.00052, 0.0052, 0.052, 0.5]}, "c": {"300 K": [0.051, 0.51, 5.1, 48], "600 K": [0.044, 0.44, 4.3, 39], "900 K": [0.034, 0.34, 3.4, 30]}}, "fermi_level_below_the_valence_band_top_eV": {"300 K": [-0.13, -0.07, -0.01, 0.09], "600 K": [-0.32, -0.2, -0.08, 0.06], "900 K": [-0.54, -0.36, -0.18, 0.02]}, "conductivity_mass_in_electron_masses": {"300 K": [1.5, 1.6, 1.6, 1.7], "600 K": [1.8, 1.8, 1.9, 2.1], "900 K": [2.3, 2.3, 2.3, 2.6]}, "seebeck_mass_in_electron_masses": {"300 K": [3.9, 3.9, 4.0, 3.6], "600 K": [3.3, 3.3, 3.3, 2.9], "900 K": [2.8, 2.8, 2.8, 2.6]}, "highest_power_factor_over_relaxation_time_1e10_W_per_m_K2_s": {"300 K": 20, "600 K": 30, "900 K": 33}, "doping_at_that_power_factor_per_cm3": {"300 K": 5e+20, "600 K": 6e+20, "900 K": 8e+20}, "seebeck_coefficient_at_that_power_factor_microvolt_per_K": {"300 K": 159, "600 K": 183, "900 K": 192}, "gap_of_these_bands_eV": 4.98}, "ground_state": {"method": "r²SCAN+rVV10", "program": "dft", "energy_above_hull_meV_per_atom": 1, "magnetic_order": "none"}, "notes_on_the_results": {"notes": ["The bands have a gap of 4.98 eV, against a gap of 5.07 eV without spin–orbit coupling. Without spin–orbit coupling the ground state has a narrower gap, of 4.97 eV, but these bands' own was kept.", "Within 0.3 eV of their top, the valence bands have maxima at Γ (one valley), at Γ (one valley, 0.17 eV lower) and at Γ (one valley, 0.23 eV lower).", "The values without an axis are for grains of all orientations side by side. It can conduct under 5% as well along a and along b as it does at best, so the coefficient there is of little use."]}, "run_times": {"this_property": ["r²SCAN single point, 2 runs (8 atoms): 7 s (48 k-points) and 9 s (160 k-points) on 4 vCPUs (AMD EPYC).", "r²SCAN single point with band energies, 2 runs (8 atoms, 48 k-points): 7 s (bands at 4 k-points) and 12 s (bands at 71 k-points) on 4 vCPUs (AMD EPYC).", "r²SCAN+SOC single point with band energies, 3 runs (8 atoms, 48 k-points): from 8 s (bands at 37 k-points) to 21 s (bands at 256 k-points) on 16 vCPUs (AMD EPYC), summing to 44 s.", "BoltzTraP2, band interpolation and Boltzmann transport (8 atoms, 11 bands, 384 irreducible k-points): 5 s on 4 vCPUs (Intel Xeon).", "BoltzTraP2, band interpolation and search for valleys (8 atoms, 11 bands, 384 irreducible k-points): 3 s on 4 vCPUs (Intel Xeon).", "Together these used 15 vCPU-minutes."]}}